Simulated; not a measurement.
{"formula": "Ho3Os4Si13", "space_group": "Pm-3n", "property": "relaxed structure and formation energy", "method": {"name": "r²SCAN", "program": "our DFT code", "known_error": "On compounds of trivalent lanthanides with 4f in the core in our tests, it missed measured volumes by 1.5% and five formation enthalpies by 0.1 eV per atom on average. Its competing phases and elements may have used any of our builds. Put on one zero, their energies agreed within 0.13 meV per atom in nine of ten, but about one magnetic run in fifty ended in another state."}, "notes": ["A learned potential took the relaxation's first steps, and DFT finished it. No distortion of lower symmetry was looked for, except any that an order of spins or orbitals brings, so the crystal may be unstable against one.", "The values with spin–orbit coupling rest on a further run, with no atom moved. All the others leave it out. The coupling's change in the states at the Fermi level is from a coarse mesh of k-points, which in our tests left it up to 0.06 per eV per atom off.", "The hull is built from a list of measured and predicted phases of these elements, in the same method. Most of those were relaxed by a learned potential and then loosely by DFT, which in a few left the potential's cell as it was.", "The states at the Fermi level are averaged over about 0.1 eV.", "A label such as Si1 counts that element's sites, in the structure's order.", "The formation energy is relative to hcp Ho (taken without spin, though weak 5d moments would lower that metal by about 20 meV per atom in r²SCAN with 4f frozen), hcp Os and diamond Si.", "Our list of phases has no other structure of this formula, so none was compared.", "Ho is calculated as trivalent, with its 4f electrons held in the core, so their moment and levels are left out. Its PAW file is pslibrary's, regenerated with an added f projector that was set by agreement with VASP.", "Holding 4f in the core leaves false steps in formation energy from one lanthanide to the next. The energy above the hull mostly cancels these steps. A frozen 4f shell overstates the lanthanides' contraction.", "Its values with spin–orbit coupling are our DFT code's without it, plus the changes that VASP finds in r²SCAN, since our DFT code can't add it with our PAW files that hold 4f electrons in the core."], "values": {"formation_energy_eV_per_atom": -0.459, "energy_above_hull_meV_per_atom": 125, "band_gap_eV": 0.0, "states_at_fermi_level_per_eV_per_atom": 0.27, "unenhanced_sommerfeld_coefficient_mJ_per_K2_per_mol_of_atoms": 0.64, "density_g_per_cm3": 8.01, "volume_Å3_per_atom": 16.81, "magnetic_order_without_4f_moments": "none", "formation_energy_with_spin_orbit_eV_per_atom": -0.453, "band_gap_with_spin_orbit_eV": 0.0, "states_at_fermi_level_with_spin_orbit_per_eV_per_atom": 0.28, "dimensions_of_bonding": 3, "is_polar": false, "nearest_neighbours_Å": {"Os–Si": 2.41, "Si–Si": 2.42, "Ho–Os": 3.1}, "neighbours": {"Ho": "4 Os at 3.10 Å and 12 Si (8 at 3.17 and 4 at 3.18 Å)", "Os": "6 Si at 2.41 Å and 3 Ho at 3.10 Å", "Si1": "12 Si at 2.72 Å [icosahedron]", "Si2": "2 Os at 2.41 Å, 6 Si (1 at 2.42, 1 at 2.72 and 4 at 2.99 Å) and 3 Ho (2 at 3.17 and 1 at 3.18 Å)"}, "lowest_mixture_of_other_formulas": [{"formula": "Ho5Os4Si14", "space_group": "P2_1/c", "share_of_atoms": 0.69, "formation_energy_eV_per_atom": -0.679, "structure_is_by_analogy": true}, {"formula": "OsSi2", "space_group": "Cmce", "share_of_atoms": 0.24, "formation_energy_eV_per_atom": -0.479, "structure_is_from": "the Materials Project"}, {"formula": "Si", "share_of_atoms": 0.07}], "energy_above_that_mixture_meV_per_atom": 125}, "structure": {"cell": {"a": 8.76}, "sites": [["Ho", "6c", 0.25, 0, 0.5], ["Os", "8e", 0.25, 0.25, 0.25], ["Si", "2a", 0, 0, 0], ["Si", "24k", 0, 0.138, 0.2785]], "relaxed_in": "r²SCAN", "before_relaxation": {"source": "a calculated one from the Materials Project", "space_group": "Pm-3n", "cell": {"a": 8.795}, "sites": [["Ho", "6c", 0.25, 0, 0.5], ["Os", "8e", 0.25, 0.25, 0.25], ["Si", "2a", 0, 0, 0], ["Si", "24k", 0, 0.1376, 0.2813]]}}, "notes_on_the_results": {"notes": ["The relaxed crystal is itself among the listed phases, one from the Materials Project, and the Materials Project or the COD lists a sample in its space group.", "No lower state came from starting with parallel or opposed spins."]}, "run_times": {"relaxation_and_ground_state": ["The learned potential PET-OMat, first guess at the structure, which DFT may not use (40 atoms): 9 s on 4 vCPUs (AMD EPYC).", "Our DFT code, r²SCAN single point, 3 runs (40 atoms): from 19 s (54 k-points, light settings) to 26 s (3×3×3 k-mesh, spin-polarised) on 4 vCPUs (AMD EPYC), summing to 69 s.", "Our DFT code, r²SCAN single point, 8 runs (spin-polarised, light settings): from 10 s (40 atoms, 54 k-points) to 78 s (80 atoms, 32 k-points) on 16 vCPUs (AMD EPYC), summing to 3.5 min.", "Our DFT code, r²SCAN relaxation, 2 runs (40 atoms): 15 s (128 k-points, 3 steps) and 20 s (54 k-points, 6 steps) on 16 vCPUs (AMD EPYC).", "Our DFT code, r²SCAN single point with band energies, 2 runs (40 atoms, 5×5×5 k-mesh, bands at 36 k-points): 23 to 25 s each on 16 vCPUs (AMD EPYC)."]}}